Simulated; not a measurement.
{"formula": "Y6Co2Pd", "space_group": "Immm", "property": "orbital make-up of the electronic states", "method": {"name": "r²SCAN, with Löwdin's projections of the states", "program": "our DFT code", "known_error": "In our tests on 61 crystals, our DFT code and VASP agreed within 0.05 eV on a centre and 1 point on a share nine times in ten, but another choice of orbitals often changes a share by 10 to 60% of itself, and typically moves a centre by 0.1 eV, or by 0.3 for an early metal's d and 0.7 for a metal's p."}, "notes": ["Our DFT code projects the states on free atoms' orbitals, made orthogonal by Löwdin's method, and our own script averages over energy, so counts and shares are approximate.", "A shell's centre is the mean energy of the middle 80% of its filled states, over all its element's atoms, and its marks are the means around their 10% and 90% points. Its count includes its share of the bonds, so a formally empty shell has one too.", "Energies are from the Fermi level, and states are counted down to −12 eV, or −17 for Y 4d. A shell may have gaps between its marks, so its centre is a mean and needn't be a level. Weight in a distant band can pull a mark far out, and the centre too.", "Densities of states are of both spins, and are converged to about 5%, except beside narrow peaks and in dips. Those at the Fermi level are averaged over about 0.1 eV, so beside a steep edge they take in its tail.", "The rest of the states lies in shells that aren't named, such as most elements' outer s, or in no orbital, as between the atoms. Most metals' empty p shells aren't projected on, so their neighbours' counts and shares take in part of that weight.", "The d shell of Y is wide enough to take in part of the neighbours' states, so its weight in the filled states and at the Fermi level can be too high.", "The remaining notes are on the crystal's structure and ground state.", "r²SCAN puts the magnetic metals Cr, Fe and Co too low in energy beside many of their compounds, so one that has been made can seem unstable, most of all where that element is among its competing phases.", "r²SCAN can give a metal moments that are too large, or that the real one lacks, and can choose the wrong order."], "caution": "The crystal's structure or ground state is in some doubt; see the notes after the results.", "values": {"filled_shells": {"Y 4d": {"electrons_per_atom": 2.1, "centre_eV": -1.49, "lower_mark_eV": -3.3, "upper_mark_eV": -0.2}, "Co 3d": {"electrons_per_atom": 7.9, "centre_eV": -1.8, "lower_mark_eV": -2.9, "upper_mark_eV": -0.7}, "Pd 4d": {"electrons_per_atom": 9.3, "centre_eV": -3.27, "lower_mark_eV": -3.6, "upper_mark_eV": -2.5}}, "states_at_the_fermi_level_per_eV_per_atom": 0.9, "mean_states_per_eV_per_atom_in_ranges_from_the_fermi_level": {"−1.5 to 0 eV": 1.06, "−0.3 to 0 eV": 0.87, "0 to 0.3 eV": 0.96, "0 to 1.5 eV": 1.04}, "shares_at_the_fermi_level_percent": {"Y 4d": 68, "Co 3d": 15, "Pd 4d": 2, "the rest": 16}, "states_at_the_fermi_level_per_eV_per_atom_of_its_element": {"Y 4d": 0.91, "Co 3d": 0.59, "Pd 4d": 0.13}}, "structure": {"cell": {"a": 9.519, "b": 9.454, "c": 9.746}, "sites": [["Y", "8l", 0, 0.1799, 0.1711], ["Y", "8m", 0.3135, 0, 0.2504], ["Y", "8n", 0.3229, 0.2695, 0], ["Co", "4e", 0.1683, 0, 0], ["Co", "4i", 0, 0, 0.3908], ["Pd", "2b", 0, 0.5, 0.5], ["Pd", "2d", 0.5, 0, 0.5]], "relaxed_in": "r²SCAN", "starting_structure": "a calculated one from the Alexandria database"}, "ground_state": {"method": "r²SCAN", "program": "our DFT code", "energy_above_hull_meV_per_atom": 44, "magnetic_order": "ferrimagnetic", "kind_of_order_is_decided_in_this_method": false}, "notes_on_the_results": {"notes": ["Within 1.5 eV of the Fermi level the density of states, per eV and atom and averaged over about 0.1 eV, is highest (1.60) at −1.10 eV. It stays above half of that from −2.68 to −0.93 eV, which reaches beyond those 1.5 eV. Within 1.5 eV of the Fermi level it is lowest (0.65) at +0.45 eV.", "The remaining notes are on the crystal's structure and ground state.", "The magnetic order is undecided, since the lowest states are too close to rank with confidence."]}, "run_times": {"this_property": ["Our DFT code, r²SCAN single point with density of states (18 atoms, 6×6×6 k-mesh, 10×10×10 k-mesh for the density of states, spin-polarised): 7.7 min on 32 vCPUs (Intel Xeon).", "Our DFT code, r²SCAN single point with density of states (18 atoms, 6×6×6 k-mesh, 10×10×10 k-mesh for the density of states, spin-polarised): 6.0 min on 16 vCPUs (Intel Xeon).", "Together these used 5.7 vCPU-hours."]}}